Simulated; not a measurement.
{"film": "amorphous Ga–Zn oxide (Ga:Zn = 2:1)", "defect": "one added H", "series": "Added H atoms in amorphous Ga–Zn oxide (Ga:Zn = 2:1), from site to site", "method": "Plane-wave PAW DFT in our DFT code, at the one k-point (¼, ¼, ¼) and at the film's own fixed lattice. r²SCAN found the structures, with the middle of a smooth cutoff at 330 eV in the searches and then at 540 eV. HSE06, DD-PBE0 and HISS are single points at those structures, at 510 eV. DD-PBE0 has 1/ε∞ = 0.313 of exact exchange, by the film's calculated ε∞, and HISS is a double range-separated hybrid. An even number of electrons was relaxed without spin, and then tested for a lower magnetic state in r²SCAN, but in the hybrids only at saddles with a narrow gap. \"HSE06, relaxed\" is no single point, but has each structure converged again in HSE06. At each charge DFT relaxed starting structures about the site, and for a full shell that stayed there a learned potential proposed more. The lowest form at the site was taken, which needn't be the lowest in the cell. Where hops were searched, it then settled, step by step, into any lower minimum that it reaches with its electrons kept, either over less than 0.2 eV or, if that minimum is no hop away, by a way no higher than its lowest hop. Values are for the settled form unless they say otherwise. H was searched throughout one sphere, of radius 3.5 Å about an O, so its forms lie at different places. At +1 it's a hydroxyl. At −1 it was searched as H⁻ on metal, and separately as a hydroxyl beside two electrons that metals trap within 4.2 Å of the H, and a level takes the lower of those in each method unless it says otherwise. That second search mostly began by drawing two metals together as the O between them made way. It had no learned potential, hops or settling, so how fast its form arises is unknown, and charge 0 wasn't started from it. A formation energy has the Fermi level at the conduction edge, counts O from ½O₂ and H from ½H₂ at rest, and has Kumagai and Oba's correction for a charge's images. A level (q/q′) is the Fermi level at which those charges tie. Levels are counted from the same method's conduction edge in the perfect cell, with its atoms at rest, so a negative one is in the gap and a positive one in the band. That edge is at Γ, from a 2×2×2 mesh. Electrons that spread over more than a quarter of the atoms are the band's, and give no value. Atoms' shares and charges, lengths and harmonic wavenumbers are r²SCAN's. A free energy adds the ideal gas and three modes for each atom that comes or goes, and no other change in the film's vibrations or edges. To see whether the glass itself had relaxed, each full shell's form was undone, with any missing O put back in the best of up to 25 holes. A form one hop away wasn't, and may include such a gain. It's the end of one of the lowest few hops, and others may end lower. In, Ga and Zn count as bonded to O within 2.65, 2.35 and 2.5 Å, and to H within 2.45, 2.2 and 2.25. A bond to O is broken or made if it passes that by 0.15 Å on both sides. Coordinates are in Å from the O, the vacant site, the H or the middle of two H.", "film's_making": "The film is modelled by 8 cubic, periodic and stoichiometric cells of 168 atoms, with no surface and no hydrogen of their own. A learned potential cooled each from a melt, at 10 K/ps from 1,900 to 700 K, at no pressure. r²SCAN relaxed the cells to zero pressure, though a cube keeps a shear stress of about 1 GPa, and aged them: it put a vacancy (neutral, and +2) or a proton at each O, or a hydride beside each metal atom, relaxed, undid that and relaxed again, and kept any form that was over 0.04 eV lower with no O–O or metal–metal bond. A wider search can still find lower ones. A sputtered or ALD film isn't made so, and its structure may differ.", "known_errors": "At 34 sites r²SCAN's search was repeated with twice the effort and another seed. Of their 60 forms, 49 kept their energy within 0.05 eV. Seven came out lower, by up to 0.4 eV (about 30% of r²SCAN's gap), and four higher, by up to 0.75. Forms in five compositions were relaxed again in cells eight times as large, in r²SCAN at the lower cutoff and with no new search. Some bare vacancies then gave their electrons to the band, and fell by 0.4 to 1.5 eV (30% of r²SCAN's gap or more), so the small cell can hold forms that a film wouldn't. They were all three neutral ones whose filled level lay within 0.3 eV of the conduction edge, three of 13 from there to 0.7, and seven of nine at +1 within 0.6, but none of 13 deeper forms. With electrons kept at the defect, 39 levels moved by 0.05 eV (root mean square; 4% of that gap), and 81 formation energies by 0.06, but 20 others, in which more than five atoms move over 0.5 Å, by 0.18 (15%). At the same structures, 16 r²SCAN levels differed in VASP by 0.04 eV, and 40 formation energies by 0.07 (root mean squares; 3 and 5% of the gap). From each method's conduction edge, 29 levels lay on average 0.57 eV higher in r²SCAN than in the RPA with G₀W₀'s edge, and 0.40 higher in HSE06 (19 and 14% of G₀W₀'s gap). DD-PBE0's and HISS's differed from the RPA's by 2 and 5% of it (root mean squares), though their gaps are 17% wider. Those tests were made before the hydroxyl was searched at −1. With about twice the starts its energy stayed within 0.05 eV at 17 of 24 sites, fell at six, by up to 0.3 eV (about 25% of r²SCAN's gap), and rose at one, by 0.4. A site then also starts from the whole cell's other minima, which lowered about one in eight, by a median of 0.3 eV and up to 1.2. Others may be missed by as much. In cells eight times as large, 20 forms with two electrons trapped beside one H were relaxed again too. Five of the nine whose filled level lay over r²SCAN's conduction edge or within 0.3 eV of it gave them to the band, but none of 11 deeper ones. With their electrons kept, their levels moved by 0.05 eV (root mean square; 3% of r²SCAN's gap). With the hydroxyl, 13 r²SCAN levels differed in VASP by 0.02 eV (2% of the gap), and 11 lay on average 0.57 eV over the RPA's, HSE06's 0.36 over, DD-PBE0's 0.04 under and HISS's 0.06 over (19, 12, 1 and 2% of G₀W₀'s gap). The correction for images puts its whole charge at the H, which by a model of two point charges lowers its level by about 0.02 eV.", "lab_check": "We found no measured thermodynamic level or formation energy of this defect in an amorphous film, so those and their trends with composition are unchecked. r²SCAN and HSE06 make H a shallow donor in crystalline ZnO, In₂O₃ and β-Ga₂O₃, as H or muonium is observed to be, while DD-PBE0 and HISS put its (+1/−1) level 0.3 eV under β-Ga₂O₃'s conduction edge. In dense amorphous InGaZnO₄ each method makes the lowest H⁺ stabler than the lowest H⁻ up to the conduction edge, in all eight cells, and in HSE06 no neutral atom was stable at any of 58 sites, as measured carriers and muons imply. A hydroxyl beside two trapped electrons, which was searched after that check, is stabler than the cell's lowest H⁺ at the edge in one of them in DD-PBE0 and HISS, and in none in r²SCAN or HSE06. With no bar set, H⁻'s filled level there (at the 50 or so sites where it stood out from the valence band) was on average 27% shallower in HSE06 than a measured state that grows with H but may be OH's, and 3 to 6% deeper in HISS and DD-PBE0. Five of hydrogen's harmonic wavenumbers in crystalline ZnO and In₂O₃ were 5.3% from measured ones in r²SCAN (root mean square, with the stretches' anharmonicity taken out), which just misses our bar of 5%. HSE06's gap of amorphous InGaZnO₄ is 21% under measured ones, and DD-PBE0's and HISS's are 8 to 9% over.", "cell": {"atoms": "Ga48 Zn24 O96", "side_Å": 12.77, "film's_density_g/cm³": 5.08}, "site": "cell 2, site 149, an O that was chosen at random, apart from its cell's others", "cell's_gap_eV": {"r²SCAN": 1.55, "HSE06": 2.74, "DD-PBE0": 4.08, "HISS": 3.7, "HSE06, relaxed": 2.79}, "calculated_static_permittivity_in_the_correction": 10.4, "charges": [{"charge": "+1", "starting_structures": "57, of which 15 went to another place or bonding", "hydrogen_is": "a hydroxyl", "hydrogen": [{"nearest_O_Å": 1.048, "next_O_Å": 1.45, "between_those_O_Å": 2.48, "nearest_O's_metals": "Ga at 1.89 Å (4 O), Ga at 1.89 Å (4 O)", "Bader_charge_e": 0.63}], "from_the_chosen_site_Å": 2.44, "film's_change": {"furthest_move": "O by 0.54 Å", "move_over_0.5_Å": "1 O", "bonds_broken": "1 Zn–O", "bonds_made": "1 Zn–O"}, "atoms_within_3.5_Å_xyz": "H 0.00 0.00 0.00; O -0.83 0.55 0.34; O 1.16 -0.84 -0.16; Ga -0.20 0.55 2.12; Ga -2.03 0.24 -1.09; O -1.36 -1.49 -1.52; Ga 0.57 -2.56 -0.23; Ga 2.60 -0.02 -0.91; O 1.54 1.25 2.12; O -0.38 -1.11 2.77; O -1.23 1.11 -2.50; O 1.86 1.34 -2.14; O -0.97 -3.04 0.67; Ga 0.46 0.97 -3.25", "H's_wavenumbers_cm⁻¹": [2240, 1438, 1084], "formation_energy_eV": {"r²SCAN": -0.12, "HSE06": 0.12, "DD-PBE0": 0.68, "HISS": 0.53, "HSE06, relaxed": 0.15}, "of_which_the_images'_correction_in_r²SCAN_eV": 0.12, "a_lower_form_one_hop_away": {"hop": "the proton moves to another O", "barrier_in_r²SCAN_eV": 0.24, "formation_energy_eV": {"r²SCAN": -0.14, "HSE06": 0.12, "DD-PBE0": 0.68, "HISS": 0.57, "HSE06, relaxed": 0.14}}, "to_add_for_a_free_energy_eV": {"for its H, against 0.05 bar of H₂": {"100 °C": 0.41, "250 °C": 0.54}}}, {"charge": "0", "searched_without": "any start from the hydroxyl beside trapped electrons, which with one electron may be a form too, and the lowest", "starting_structures": "2, of which 1 trapped their charge elsewhere in the film and 1 gave electrons to the conduction band", "no_form": "r²SCAN found none here, and the hybrids weren't tried."}, {"charge": "−1", "searched_as": "H⁻ on metal", "starting_structures": "45, of which 19 went to another place or bonding and 2 gave electrons to the conduction band", "hydrogen_is": "H on metal", "hydrogen": [{"nearest_O_Å": 2.452, "its_metals": "Ga at 1.69 Å (4 O), Ga at 1.76 Å (5 O)", "Bader_charge_e": -0.46}], "from_the_chosen_site_Å": 3.96, "film's_change": {"furthest_move": "O by 1.46 Å", "move_over_0.5_Å": "3 O, 2 Ga and 2 Zn", "bonds_broken": "2 Ga–O and 1 Zn–O", "bonds_made": "4 Ga–O and 1 Zn–O"}, "atoms_within_3.5_Å_xyz": "H 0.00 0.00 0.00; Ga -0.19 -0.68 -1.53; Ga 1.49 0.93 0.11; O 1.82 -0.15 -1.64; O -2.05 -0.93 -1.01; O 0.45 1.87 1.65; O 2.30 -0.47 1.28; O 0.90 2.17 -1.31; O 0.32 -2.48 -1.69; O -2.04 -0.98 2.10; O 0.28 -2.70 1.74; Ga -2.75 -1.63 0.54; Ga 1.96 -2.29 1.23; O -0.61 -0.33 -3.35", "H's_wavenumbers_cm⁻¹": [1508, 1313, 655], "highest_filled_Kohn–Sham_level_with_over_8%_on_H,_where_near_or_over_the_valence_edge_eV": {"HSE06": -2.95, "DD-PBE0": -4.26, "HISS": -3.84, "HSE06, relaxed": -2.97}, "formation_energy_eV": {"r²SCAN": 0.66, "HSE06": 0.54, "DD-PBE0": 0.04, "HISS": 0.36, "HSE06, relaxed": 0.52}, "of_which_the_images'_correction_in_r²SCAN_eV": 0.11}, {"charge": "−1", "searched_as": "a hydroxyl beside two trapped electrons", "starting_structures": "82, of which 9 gave electrons to the conduction band, 43 went to another place or bonding and 3 trapped their charge elsewhere in the film", "hydrogen_is": "a hydroxyl", "hydrogen": [{"nearest_O_Å": 0.984, "next_O_Å": 1.91, "between_those_O_Å": 2.89, "nearest_O's_metals": "Ga at 1.85 Å (4 O), Ga at 1.97 Å (4 O)", "Bader_charge_e": 0.64}], "trapped_electrons": {"of_the_highest_filled_level": "Ga with 3 O has 20% (and gains 0.64 e), Ga with 4 O has 16% (and gains 0.53 e)", "closest_of_those_metals": "Ga–Ga at 2.41 Å, against 2.84 in the perfect film"}, "from_the_chosen_site_Å": 3.32, "film's_change": {"furthest_move": "O by 1.42 Å", "move_over_0.5_Å": "3 O, 3 Zn and 1 Ga", "bonds_broken": "1 Ga–O and 3 Zn–O", "bonds_made": "4 Zn–O"}, "atoms_within_3.5_Å_xyz": "H 0.00 0.00 0.00; O 0.89 0.40 -0.09; O -1.78 -0.70 -0.12; Ga 1.83 1.07 1.36; Ga 1.56 0.37 -1.95; O -0.30 0.32 -2.53; Zn -2.59 0.83 1.05; O -0.02 -1.43 2.58; Ga -2.40 -0.33 -1.84; O 1.25 -1.66 -2.32; O 0.62 1.56 2.71; Ga -2.05 -2.48 0.39; Zn 1.77 -1.86 2.23; O -2.04 0.49 2.79; O -2.84 1.98 -0.47", "H's_wavenumbers_cm⁻¹": [3366, 1105, 705], "trapped_electrons'_Kohn–Sham_level_eV": {"r²SCAN": -0.95, "HSE06": -1.71, "DD-PBE0": -2.9, "HISS": -2.35, "HSE06, relaxed": -1.68}, "formation_energy_eV": {"r²SCAN": 0.42, "HSE06": 0.27, "DD-PBE0": -0.2, "HISS": 0.09, "HSE06, relaxed": 0.25}, "of_which_the_images'_correction_in_r²SCAN_eV": 0.12, "relaxed_at_+1,_in_r²SCAN_at_the_lower_cutoff": {"over_the_form_given_at_+1_eV": 0.01, "film's_furthest_atom_from_its_first_place_Å": 1.33}}], "level_(+1/−1)_from_the_conduction_edge_eV": {"r²SCAN": 0.27, "HSE06": 0.07, "DD-PBE0": -0.44, "HISS": -0.22, "HSE06, relaxed": 0.05}, "that_level_with_each_form_at_−1_eV": {"searched as H⁻ on metal": {"r²SCAN": 0.39, "HSE06": 0.21, "DD-PBE0": -0.32, "HISS": -0.09, "HSE06, relaxed": 0.19}, "searched as a hydroxyl beside two trapped electrons": {"r²SCAN": 0.27, "HSE06": 0.07, "DD-PBE0": -0.44, "HISS": -0.22, "HSE06, relaxed": 0.05}}, "that_level_with_the_lower_forms_one_hop_away_eV": {"r²SCAN": 0.28, "HSE06": 0.07, "DD-PBE0": -0.44, "HISS": -0.24, "HSE06, relaxed": 0.05}, "stable_charge_at_the_conduction_edge,_before_any_hop": {"r²SCAN": "+1", "HSE06": "+1", "DD-PBE0": "−1", "HISS": "−1", "HSE06, relaxed": "+1"}, "those_methods_agree_on_it": false, "notes": ["In the first form at −1, it settled outside the places or the bonding that were searched, and the values are for where it went.", "In the first form at −1, the film doesn't go back once the defect is undone, but in r²SCAN stays 0.20 eV over where it began.", "In the second form at −1, the film doesn't go back once the defect is undone, but in r²SCAN stays 0.27 eV over where it began."], "note_on_the_runs": "A run of rough relaxations has up to four, with the time of all and the steps of the longest.", "run_times": ["rough r²SCAN relaxations of a search, in our DFT code, 56 runs (168 to 169 atoms): 57 to 2,616 s each on 4 vCPUs (AMD EPYC, Intel Xeon).", "relaxations with a learned potential, and not DFT, 2 runs (169 atoms): 6 s each on one shared H100.", "r²SCAN relaxation and single point, in our DFT code, 6 runs (168 to 169 atoms): 152 to 483 s each on 8 vCPUs (AMD EPYC, Intel Xeon).", "single points in HSE06, DD-PBE0, HISS, with the search for lower states, in our DFT code, 3 runs (169 atoms): 41 to 51 s each on one H100.", "HSE06 relaxation and single point, in our DFT code, 3 runs (169 atoms): 20 to 27 s each on one H100.", "r²SCAN force constants by finite differences, in our DFT code, 3 runs (169 atoms): 305 to 521 s each on 8 vCPUs (AMD EPYC, Intel Xeon).", "the molecule H₂ in each method, in our DFT code (2 atoms): 56 s on one H200.", "single points in HSE06, DD-PBE0, HISS, with the search for lower states, in our DFT code (168 atoms): 1,977 s on 16 vCPUs (Intel Xeon).", "HSE06 relaxation and single point, in our DFT code (168 atoms): 327 s on 16 vCPUs (AMD EPYC).", "single points in r²SCAN, HSE06, DD-PBE0, HISS, with the search for lower states, in our DFT code (168 atoms): 2,506 s on 32 vCPUs (AMD EPYC).", "single points in HSE06, with the search for lower states, in our DFT code (168 atoms): 42 s on one H100."]}